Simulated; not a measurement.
{"formula": "Bi2TeO6", "space_group": "Cmce", "property": "vacancy", "of": {"defect": "Bi vacancy", "charge": 0}, "method": {"name": "r²SCAN supercell, relaxed in a fixed cell", "program": "dft", "known_error": "In 25 pure metals the vacancy's energy was 0.3 eV from the measured one on average and up to 1.1 eV off, and five vacancies other than O's in compounds with a gap were 0.2 to 1.1 eV too low; no alloy or metallic compound was checked, and of magnetic compounds only two oxides, whose O vacancies were 0.3 and 0.9 eV too high."}, "notes": ["Only the neutral defect was calculated, though in a crystal with a gap a charged one may cost less.", "The values leave out spin–orbit coupling.", "The remaining notes are on the crystal's structure and ground state.", "A real form can lie above another if it is made at high pressure or temperature. DFT can also misrank two forms, as r²SCAN puts rutile above anatase, and hcp Co above bcc."], "values": {"formation_energy_with_its_atom_put_in_its_element_eV": null, "element_as": null, "change_of_net_moment_muB": null}, "structure": {"cell": {"a": 5.387, "b": 16.665, "c": 5.386}, "sites": [["Bi", "8f", 0, 0.1729, 0.4869], ["Te", "4a", 0, 0, 0], ["O", "8e", 0.25, 0.2483, 0.25], ["O", "8e", 0.25, 0.4721, 0.25], ["O", "8f", 0, 0.1094, 0.0778]], "relaxed_in": "r²SCAN", "starting_structure": "a calculated one from the Materials Project"}, "ground_state": {"method": "r²SCAN", "program": "dft", "energy_above_hull_meV_per_atom": 8, "magnetic_order": "none"}, "notes_on_the_results": {"notes": ["Its energy isn't settled. Of the 34 atoms over 5.1 Å away, it moves 11 by more than the 0.5 Å that is allowed. The largest such move is O's 0.98 Å, so the supercell may be too small for it, or the crystal unstable. The crystal itself has a lower form, into which the defect lets it relax. With the atom put back, the supercell of 72 atoms relaxes to 6 meV per atom under the crystal, or 0.45 eV in all. There O has moved furthest, by 0.45 Å, and to within 0.1 Å the space group is Pc. In a supercell of 72 atoms that repeats every 10.3 Å, the calculation gave 6.50 eV for the vacancy, against rhombohedral Bi (space group R-3m). The vacancy is set against the supercell relaxed without it, which lies 0.45 eV under the undistorted crystal. The cell's net moment changed by 1.00 μB. A lone vacancy's energy in this crystal may be very different, so nothing here counts as a value. A learned potential (PET-OMat) finds the crystal itself ready to distort, as DFT does, so DFT started from the undistorted crystal. There was no general search for other minima, and one may be lower. Four further starting structures for DFT had a new bond between two of the vacancy's anions. One of those gave the lowest form. Its lead over the other forms may include the crystal's own gain.", "The remaining notes are on the crystal's structure and ground state.", "The crystal lies 8 meV per atom above another structure of this formula, one from our own calculations in space group P2_1/c.", "Without spin–orbit coupling, a wide gap in r²SCAN of an oxide of Bi is typically within about 10% of the measured edge of absorption."]}, "run_times": {"this_property": ["The learned potential PET-OMat, relaxations of a supercell with a vacancy (71 atoms, 1 defect position): 1.7 min on 16 vCPUs (Intel Xeon).", "r²SCAN relaxation in a fixed cell, 11 runs (9 k-points): from 58 s (71 atoms, 10 steps) to 2.6 min (71 atoms, spin-polarised, 9 steps) on 16 vCPUs (AMD EPYC), summing to 19 min.", "r²SCAN single point, 14 runs: from 38 s (71 atoms, 9 k-points, spin-polarised) to 2.9 min (71 atoms, 3×3×3 k-mesh, spin-polarised) on 16 vCPUs, summing to 14 min.", "r²SCAN single point, 2 runs (18 atoms): 10 s (36 k-points) and 19 s (108 k-points) on 4 vCPUs (AMD EPYC).", "Together these used 9.3 vCPU-hours.", "Its runs, timed or not, include those on the perfect crystal, but not any shared ones behind its element's energy."]}}